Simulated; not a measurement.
{"formula": "Mg4CdTe5", "space_group": "P3m1", "property": "surface energy and band edges", "of": {"face": "(1 1 -2 0)", "termination": "Mg4CdTe5, with Mg4CdTe5 at 2.29 Å beneath it as cut"}, "method": {"name": "r²SCAN+rVV10 on a slab, with HSE06 for the band edges that are marked so", "program": "dft", "known_error": "In our tests on ten faces, ionisation energies were on average 0.4 eV off in HSE06 and 0.8 in r²SCAN, and up to 1.1 and 1.7 too low (MgO), and seven faces' affinities 0.3 and 0.4 eV off on average, and up to 0.9 and 1.2; the surface energy is untested."}, "notes": ["The cut breaks 5.4 Mg–Te (2.78 to 2.79 Å) and 1.4 Cd–Te (2.82 Å) bonds per nm², for the two new faces together.", "The slab is bare and stoichiometric. A learned potential (PET-OMat) chose its cut and starting positions, from which r²SCAN+rVV10 relaxed it, with its middle held. A reconstruction may have been missed.", "The remaining notes are on the crystal's structure and ground state.", "The gap in r²SCAN+rVV10 is typically 20 to 30% too narrow, by our tests.", "With spin–orbit coupling a gap in r²SCAN+rVV10 is usually too narrow, so it needn't be nearer the real one than the gap without."], "caution": "The crystal's structure or ground state is in some doubt; see the notes after the results.", "structure": {"cell": {"a": 4.57, "c": 37.234}, "sites": [["Mg", "1a", 0, 0, 0], ["Mg", "1a", 0, 0, 0.199], ["Mg", "1a", 0, 0, 0.3981], ["Mg", "1a", 0, 0, 0.5997], ["Mg", "1a", 0, 0, 0.8012], ["Mg", "1b", "1/3", "2/3", 0.0995], ["Mg", "1b", "1/3", "2/3", 0.2986], ["Mg", "1b", "1/3", "2/3", 0.9005], ["Cd", "1b", "1/3", "2/3", 0.498], ["Cd", "1b", "1/3", "2/3", 0.6995], ["Te", "1a", 0, 0, 0.124], ["Te", "1a", 0, 0, 0.323], ["Te", "1a", 0, 0, 0.5247], ["Te", "1a", 0, 0, 0.7261], ["Te", "1a", 0, 0, 0.925], ["Te", "1b", "1/3", "2/3", 0.0245], ["Te", "1b", "1/3", "2/3", 0.2235], ["Te", "1b", "1/3", "2/3", 0.4221], ["Te", "1b", "1/3", "2/3", 0.6236], ["Te", "1b", "1/3", "2/3", 0.8254]], "relaxed_in": "r²SCAN+rVV10", "starting_structure": "a calculated one from the Alexandria database", "slab": {"atoms": 160, "thickness_A": 18.3, "surface_cell": {"a": 7.91, "b": 37.23, "gamma": 90.0}}}, "values": {"surface_energy_J_per_m2": 0.42, "ionisation_energy_eV": 5.76, "electron_affinity_eV": 3.63, "ionisation_energy_hse06_eV": 5.98, "electron_affinity_hse06_eV": 3.49, "gap_at_face_eV": 2.13, "tensile_surface_stress_averaged_over_directions_N_per_m": 0.3, "outer_atoms_move_out_from_slab_middle_A": {"Mg": -0.54, "Cd": -0.54, "Te": {"least": 0.17, "greatest": 0.28}}}, "ground_state": {"method": "r²SCAN+rVV10", "program": "dft", "energy_above_hull_meV_per_atom": 1, "magnetic_order": "none"}, "notes_on_the_results": {"notes": ["The values leave out spin–orbit coupling, which takes the crystal's gap from 2.13 to 1.87 eV, and can move both band edges.", "The remaining notes are on the crystal's structure and ground state.", "The ground state's band edges weren't searched for again with spin–orbit coupling, so its gap with that may be too wide."]}, "run_times": {"this_property": ["The learned potential PET-OMat, first guess at the structure, which DFT may not use (20 atoms): 11 s on 4 vCPUs (AMD EPYC).", "The learned potential PET-OMat, screening and relaxations of candidate slabs, 4 runs (at most 128 atoms): from 51 s (1 face) to 11 min (15 faces) on 16 vCPUs, summing to 16 min.", "r²SCAN+rVV10 single point, 11 runs: from 27 s (60 atoms, 3 k-points, cell with vacuum) to 9.0 min (100 atoms, 24 k-points, cell with vacuum) on 16 vCPUs (AMD EPYC), summing to 38 min.", "r²SCAN+rVV10 single point, 2 runs (20 atoms, 35 k-points): 56 to 81 s each on 4 vCPUs (AMD EPYC).", "r²SCAN+rVV10 single point, 3 runs (20 atoms): from 36 s (33 k-points) to 1.9 min (63 k-points) on 4 vCPUs, summing to 3.2 min.", "r²SCAN+rVV10 single point (60 atoms, 5 k-points, cell with vacuum): 5 s on one H100 GPU.", "r²SCAN+rVV10 single point, 2 runs (cell with vacuum): 74 s (60 atoms, 7 k-points) and 78 s (100 atoms, 3 k-points) on 16 vCPUs (AMD EPYC).", "r²SCAN+rVV10 relaxation in a fixed cell, 2 runs (cell with vacuum): 69 s (60 atoms, 4 k-points, 5 steps) and 3.0 min (100 atoms, 3 k-points, 4 steps) on 16 vCPUs (AMD EPYC).", "r²SCAN+rVV10 relaxation in a fixed cell (60 atoms, 4 k-points, cell with vacuum, 7 steps): 8 s on one H100 GPU.", "r²SCAN+rVV10 relaxation in a fixed cell, 2 runs (cell with vacuum): 2.9 min (100 atoms, 4 k-points, 5 steps) and 3.9 min (160 atoms, 3 k-points, 4 steps) on 16 vCPUs (AMD EPYC).", "r²SCAN+rVV10 single point with band energies, 2 runs (cell with vacuum): 6.0 min (100 atoms, 5 k-points, bands at 13 k-points) and 13 min (160 atoms, 3 k-points, bands at 11 k-points) on 16 vCPUs (AMD EPYC).", "r²SCAN+rVV10 single point with band energies (20 atoms, 25 k-points, bands at 1 k-point): 21 s on 4 vCPUs (AMD EPYC).", "HSE06 single point (20 atoms, 25 k-points): 45 s on 16 vCPUs (Intel Xeon).", "HSE06 single point, 2 runs (cell with vacuum): 3.5 min (60 atoms, 3 k-points) and 7.5 min (100 atoms, 2 k-points) on 16 vCPUs (AMD EPYC).", "Together these used 27 vCPU-hours and 13 s of an H100.", "These runs were for 4 cuts of its faces together."]}}